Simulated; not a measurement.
{"formula": "Ta2Nb5Sn", "space_group": "I4/mmm", "property": "electric field gradients and quadrupole couplings", "method": {"name": "r²SCAN", "program": "dft", "known_error": "In our tests on 74 crystals, 83 quadrupole couplings of various elements lay typically 10% from the measured ones, and within 25% four times in five, though small ones can be far off."}, "notes": ["The gradients are for atoms at rest. Vzz is the tensor's principal value of largest size. A coupling is the size of eQVzz/h, for the isotope's tabulated quadrupole moment Q (Stone, IAEA, INDC(NDS)-0833, 2021). A site's number counts its element's sites in the structure's order.", "Spin–orbit coupling is left out, which can move the gradients at and beside Ta and Sn. In our tests it moved some heavy elements' by next to nothing, and Bi's in Bi₂Se₃ by over half."], "caution": "Some of these results are doubtful; see the notes after them.", "values": {"sites": {"Ta": {"Vzz_1e21_V_per_m2": 17.4, "asymmetry": 0.0, "isotope": "181Ta", "quadrupole_coupling_size_MHz": 1337, "highest_NQR_line_MHz": 286}, "Nb1": {"Vzz_1e21_V_per_m2": -11.0, "asymmetry": 0.0, "Vzz_axis": "along c", "isotope": "93Nb", "quadrupole_coupling_size_MHz": 84.9, "highest_NQR_line_MHz": 14.1}, "Nb2": {"Vzz_1e21_V_per_m2": 2.43, "asymmetry": 0.99, "isotope": "93Nb", "quadrupole_coupling_size_MHz": 18.8, "highest_NQR_line_MHz": 2.87}, "Sn": {"Vzz_1e21_V_per_m2": 3.26, "asymmetry": 0.0}}}, "structure": {"cell": {"a": 4.69, "c": 13.462}, "sites": [["Ta", "4e", 0, 0, 0.247], ["Nb", "2a", 0, 0, 0], ["Nb", "8g", 0, 0.5, 0.131], ["Sn", "2b", 0, 0, 0.5]], "relaxed_in": "r²SCAN", "starting_structure": "a calculated one from the Alexandria database"}, "ground_state": {"method": "r²SCAN", "program": "dft", "energy_above_hull_meV_per_atom": 89, "magnetic_order": "none"}, "notes_on_the_results": {"notes": ["By Löwdin's projections, Nb1's d orbitals hold 4.33 electrons, and dxy + dx²−y² − (dxz + dyz)/2 − dz² is −0.15, with z along the axis of Vzz; Nb2's d orbitals hold 4.37 electrons, and dxy + dx²−y² − (dxz + dyz)/2 − dz² is +0.09, with z along the axis of Vzz. These counts move charge from anions to cations, so they compare only between sites with like neighbours, and to about 0.03 electron. A positive imbalance makes Vzz more positive, but uneven p orbitals, which aren't counted, often outweigh it.", "At Ta and Sn, a coarser mesh of k-points may change the gradient by up to a quarter, or by 0.04 × 10²¹ V/m² where it is small.", "Where the asymmetry is near 1, Vzz's sign and axis say little."]}, "run_times": {"this_property": ["r²SCAN single point with electric field gradients (8 atoms, 2,700 k-points): 9 s on 16 vCPUs (AMD EPYC).", "r²SCAN single point with electric field gradients (8 atoms, 1,600 k-points): 21 s on 4 vCPUs (AMD EPYC).", "r²SCAN single point (8 atoms, 576 k-points): 15 s on 4 vCPUs (AMD EPYC).", "Together these used 4.8 vCPU-minutes."]}}